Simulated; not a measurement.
{"formula": "ZrPd3Au2", "space_group": "Cmmm", "property": "Mössbauer parameters", "of": {"nucleus": "197Au"}, "method": {"name": "r²SCAN", "program": "dft", "known_error": "Those of linear gold(I) were 11 to 38% too small, and those of square-planar gold(III) up to 1.9 mm/s off, most of all where the measured one is near zero."}, "notes": ["Spin–orbit coupling is left out, which can move the gradients at and beside Au. In our tests it moved some heavy elements' by next to nothing, and Bi's in Bi₂Se₃ by over half."], "structure": {"cell": {"a": 4.078, "b": 12.4, "c": 3.926}, "sites": [["Zr", "2a", 0, 0, 0], ["Pd", "2c", 0.5, 0, 0.5], ["Pd", "4j", 0, 0.1633, 0.5], ["Au", "4i", 0, 0.3359, 0]], "relaxed_in": "r²SCAN", "starting_structure": "a guess, made by putting other elements into another crystal's structure, and relaxing or resizing it with learned potentials"}, "values": {"sites": {"Au": {"isomer_shift_mm_per_s": null, "quadrupole_splitting_mm_per_s": -1.12, "Vzz_1e21_V_per_m2": -10.6, "asymmetry": 0.01, "Vzz_axis": "along c"}}}, "ground_state": {"method": "r²SCAN", "program": "dft", "energy_above_hull_meV_per_atom": 0, "magnetic_order": "none"}, "notes_on_the_results": {"notes": ["The parameters are for atoms at rest. Velocities are for the γ ray of 77.3 keV. The splitting has the sign of eQVzz, for the ground level's tabulated quadrupole moment Q of +547 mb (Stone, IAEA, INDC(NDS)-0833, 2021).", "At Au the isomer shift comes out as +2.36 mm/s.", "By Löwdin's projections in the DFT code, Au's d orbitals hold 9.66 electrons, and dxy + dx²−y² − (dxz + dyz)/2 − dz² is −0.03, with z along the axis of Vzz. These counts move charge from anions to cations, so they compare only between sites with like neighbours, and to about 0.03 electron. A positive imbalance makes Vzz more positive, but uneven p orbitals, which aren't counted, often outweigh it.", "The isomer shift is against a source in Pt, from the density at the nucleus by a straight line that is fitted to the measured shifts of 12 sites. It misses those by nearly a fifth of their range, so the shift isn't given as a value."]}, "run_times": {"this_property": ["r²SCAN single point with electric field gradients (6 atoms, 4,200 k-points): 73 s on 4 vCPUs (Intel Xeon).", "r²SCAN single point with electric field gradients on a coarser k-mesh as a check (6 atoms, 1,920 k-points): 78 s on 4 vCPUs (Intel Xeon).", "r²SCAN single point (6 atoms, 864 k-points): 26 s on 4 vCPUs (AMD EPYC).", "Together these used 12 vCPU-minutes."]}}